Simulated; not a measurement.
{"formula": "Sr2PdAg3", "space_group": "Pmm2", "property": "plasma frequency and Fermi velocity", "method": {"name": "r²SCAN", "program": "The DFT code and BoltzTraP2 26.3.1", "known_error": "In our tests on 28 metals, its plasma frequencies missed the measured ones by 13% in the median and were mostly too high, most of all in the magnets Fe and FeSn, at 1.7 and 2.6 times the measured."}, "notes": ["BoltzTraP2 interpolated the bands from 1512 irreducible k-points. The sums over the Fermi surface are at 300 K, without spin–orbit coupling. The plasma frequency is Drude's, unscreened. All electrons are taken to have one mean free path λ, which isn't calculated. Correlations that make electrons heavier are left out."], "structure": {"cell": {"a": 4.072, "b": 4.677, "c": 8.127}, "sites": [["Sr", "1a", 0, 0, 0], ["Sr", "1b", 0, 0.5, 0.4684], ["Pd", "1c", 0.5, 0, 0.3149], ["Ag", "1c", 0.5, 0, 0.6457], ["Ag", "1d", 0.5, 0.5, 0.1506], ["Ag", "1d", 0.5, 0.5, 0.816]], "relaxed_in": "r²SCAN", "starting_structure": "a calculated one from the Alexandria database"}, "values": {"plasma_frequency_eV": 4.76, "rms_fermi_velocity_1e5_m_per_s": 7.84, "resistivity_times_mean_free_path_1e-16_ohm_m2": 17.7, "lowest_plasma_frequency_eV": 3.96, "highest_plasma_frequency_eV": 5.17, "resistivity_times_mean_free_path_along_best_axis_1e-16_ohm_m2": 14.7, "resistivity_times_mean_free_path_along_worst_axis_1e-16_ohm_m2": 27.2}, "ground_state": {"method": "r²SCAN", "program": "dft", "energy_above_hull_meV_per_atom": 33, "magnetic_order": "none"}, "notes_on_the_results": {"notes": ["The plasma frequency is 5.17 eV along b, 5.04 along c and 3.96 along a, with a root mean square of 4.76. On their own k-mesh, these sums have 0.36 states per eV and atom at the Fermi level.", "The resistivity times λ is 14.7 × 10⁻¹⁶ Ω m² along b, 15.6 along c and 27.2 along a, with a harmonic mean of 17.7."]}, "run_times": {"this_property": ["r²SCAN single point with band energies (6 atoms, 280 k-points, bands at 92 k-points): 26 s on 4 vCPUs (AMD EPYC).", "r²SCAN single point with band energies, 6 runs (6 atoms, 280 k-points): from 11 s (bands at 230 k-points) to 27 s (bands at 1,512 k-points) on 16 vCPUs (AMD EPYC), summing to 96 s.", "BoltzTraP2, band interpolation and Boltzmann transport, 4 runs (6 atoms, 4 bands): from 13 s (584 irreducible k-points) to 28 s (1,512 irreducible k-points) on 4 vCPUs (AMD EPYC), summing to 71 s.", "Together these used 32 vCPU-minutes."]}}